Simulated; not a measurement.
{"material": "amorphous SiO₂/largely crystalline HfO₂ with an oxide layer of 75% Ag and 25% B", "family": "dipole layers between amorphous silica and largely crystalline hafnia", "design": {"dopant": "B", "codopant": "Ag", "share": 75}, "added_cations_1e14_per_cm2": {"Ag": 5.44, "B": 1.81}, "method": "Learned potentials made this structure. NEP89 quenched the two films, and PET-MAD relaxed them, and then, with every mass set to 25 u, melted the middle of the stack at 5000 K, held it at 3200 K for 4.5 ps, cooled it to 1400 K in 9 ps and then to 100 K, and relaxed it. r²SCAN at 500 eV (PAW, Γ point, dipole correction) then relaxed it for up to 12 steps, towards 0.12 eV/Å. Atoms tagged 0 stayed where the potentials put them, and those tagged 2 moved as one body. The undoped stacks' and crystalline oxides' values were calculated beforehand in the DFT code, with the same PAW files. A threshold shift is the vacuum step of a blank, which is the same stack with a layer of HfO₂, less this stack's.", "check_against_measurements": "This method missed its check: for six elements, differences between mean shifts were 0.32 V off, where 0.25 was allowed and predicting no change gives 0.44. That supports a large change's direction, and not its size. The other quantities are unchecked. No measured shift was compared for Ag. No measured shift was compared for B.", "limits": "There is no silicon channel, gate metal or fixed charge, and the layer was put at the interface by hand. The potentials have no explicit long-range electrostatics. PET-MAD's energies favour large dipoles more than r²SCAN's do, so it probably exaggerates differences between layers. The slab's free faces can set its gap. The melt's height is fixed by an assumed volume for each oxide, which the added thickness mostly repeats.", "note": "This is one small glass. Its step scatters from glass to glass by 0.6 to 1.2 V, depending on the layer, so only the mean of many is a prediction. A state's shares are as the DFT code divides it among the atoms, and another division would give other shares.", "zero_of_the_shifts": "The blank only adds HfO₂ to HfO₂, which should shift nothing, yet its vacuum step lies 0.26 ± 0.05 V from that of the stack with no layer, for an unknown cause. So the zero of these shifts is unsure by about that much, and those from the blank were mostly more negative than the measured ones.", "threshold_shift_of_all_cells_V": {"mean": -0.777, "standard_error": 0.094, "cells": 124, "mean_from_the_stack_with_no_layer": -0.51}, "r2SCAN": {"vacuum_step_hafnia_less_silica_eV": -0.584, "slab_gap_eV": 2.067, "highest_filled_state_shares": {"O": 0.39, "Si": 0.02, "Hf": 0.02, "Ag": 0.58, "B": 0.0}, "lowest_empty_state_shares": {"O": 0.37, "Si": 0.02, "Hf": 0.04, "Ag": 0.56, "B": 0.0}, "threshold_shift_V": -0.878, "largest_force_left_eV_per_angstrom": 0.591, "dopants": {"Ag": {"effective_coordination_number": 3.17, "oxygen_bond_angstrom": 2.301, "share_of_its_oxygens_on_Si": 0.62, "share_of_its_oxygens_on_Hf": 0.62}, "B": {"effective_coordination_number": 2.99, "oxygen_bond_angstrom": 1.374, "share_of_its_oxygens_on_Si": 0.33, "share_of_its_oxygens_on_Hf": 0.67}}, "Si_O_Si_bridges": 42, "oxygens_on_one_Si": 12, "O_O_bonds": 0}, "structure_from_the_learned_potentials": {"cell_angstrom": [10.5, 10.5, 29.0], "elements": "O Si O O O O O O O O O O O Si Si Si O O Si Si O O O O Si Si O Si Si O Si O Si O O O O Si O Si Si O O O Si O O O O O Si O O O O O O O Si O Si O Si O O Si Si Si Si O O O Hf O O Hf Hf O O O O O O O O O O O O Hf O O O Hf O Hf O O O O O O Hf O Hf O O Hf Hf Hf O O Hf O O O Hf Hf O O O O Hf O Hf Hf O Hf O Hf O Hf O O Hf Hf O O O Hf O O O Hf O O Ag O Ag Ag B O Ag O B Ag O Ag", "tags": "01100111000100001100110111110001100100111000001010010110000111100011001111121122222111212221111211212221112211212222112211212122112221122211121211111111111111", "positions_angstrom": [[9.02, 7.674, 6.289], [8.353, 9.511, 12.394], [3.127, 7.375, 10.871], [6.569, 7.898, 8.899], [5.704, 0.952, 7.941], [2.754, 5.362, 15.234], [6.991, 6.512, 12.932], [2.551, 1.894, 9.738], [7.184, 9.766, 6.351], [5.627, 4.313, 5.723], [6.888, 3.154, 7.608], [1.293, 3.492, 11.469], [9.786, 10.264, 6.249], [10.114, 6.482, 6.627], [3.222, 9.884, 6.569], [6.782, 3.162, 5.979], [6.292, 10.283, 15.259], [9.897, 4.888, 12.773], [4.653, 4.762, 6.989], [9.652, 3.538, 6.264], [5.672, 6.045, 10.614], [0.893, 6.06, 10.8], [3.261, 10.345, 8.121], [5.865, 2.741, 9.957], [5.942, 5.618, 12.18], [2.307, 6.275, 10.007], [1.986, 9.808, 10.352], [1.145, 10.314, 16.099], [9.175, 4.836, 8.885], [6.327, 1.685, 5.489], [5.993, 0.391, 6.417], [6.697, 10.213, 10.095], [2.932, 8.914, 11.339], [0.166, 2.249, 6.122], [3.303, 5.57, 6.564], [8.77, 8.959, 13.902], [5.41, 5.811, 7.954], [2.508, 6.942, 6.981], [4.373, 9.653, 11.36], [5.439, 2.814, 11.518], [7.652, 8.967, 9.592], [2.224, 7.022, 8.574], [3.272, 8.268, 6.489], [9.987, 6.098, 8.219], [8.67, 9.215, 6.779], [1.891, 0.118, 5.948], [8.499, 8.618, 10.976], [4.352, 3.371, 7.825], [5.747, 1.334, 12.062], [10.084, 5.055, 5.817], [0.534, 0.724, 6.651], [9.654, 4.188, 10.28], [1.067, 7.062, 6.27], [2.143, 8.887, 12.747], [6.296, 3.998, 12.179], [8.748, 9.251, 8.401], [8.274, 3.358, 5.408], [9.363, 3.619, 7.847], [5.638, 2.512, 8.414], [3.862, 3.101, 11.627], [5.826, 10.326, 11.484], [4.516, 5.719, 13.051], [0.213, 4.72, 11.433], [4.597, 10.316, 5.849], [0.81, 0.624, 8.281], [6.348, 6.304, 9.154], [2.644, 3.282, 10.595], [4.257, 5.121, 14.537], [2.168, 0.381, 9.171], [7.698, 5.417, 9.149], [6.713, 9.544, 12.576], [2.87, 4.735, 9.831], [2.16, 10.122, 19.385], [7.63, 5.858, 19.12], [7.382, 8.844, 19.885], [2.137, 0.72, 23.16], [4.313, 2.068, 18.391], [0.444, 8.97, 19.933], [3.886, 7.119, 23.592], [3.886, 9.926, 23.532], [7.385, 9.928, 23.54], [7.388, 1.869, 23.59], [3.887, 4.676, 23.537], [8.91, 0.862, 18.842], [7.515, 3.444, 19.995], [5.795, 8.955, 17.491], [9.127, 4.723, 21.584], [2.916, 3.566, 17.43], [9.136, 7.444, 21.776], [9.136, 0.722, 23.162], [5.635, 9.971, 21.578], [9.041, 0.446, 12.235], [2.492, 0.758, 15.924], [5.553, 9.645, 19.364], [3.777, 9.199, 14.428], [2.137, 5.971, 23.164], [4.031, 3.49, 19.924], [4.368, 3.513, 14.549], [9.126, 9.972, 21.578], [0.837, 5.373, 18.726], [7.385, 4.678, 23.545], [5.636, 4.722, 21.583], [5.638, 0.721, 23.164], [5.988, 1.088, 19.085], [5.903, 4.841, 19.457], [5.064, 5.947, 15.731], [3.886, 1.867, 23.59], [0.388, 3.307, 22.064], [4.337, 9.706, 16.336], [1.984, 3.88, 19.373], [2.134, 4.718, 21.582], [1.073, 9.901, 17.653], [3.889, 8.556, 22.061], [2.138, 2.192, 21.772], [5.637, 7.444, 21.779], [2.134, 9.967, 21.577], [2.798, 2.75, 15.532], [9.406, 4.78, 19.324], [0.384, 9.926, 23.53], [0.388, 7.119, 23.59], [3.775, 8.884, 19.979], [7.472, 1.421, 16.328], [0.387, 8.556, 22.06], [2.369, 1.652, 19.201], [7.387, 3.312, 22.067], [9.162, 9.517, 19.186], [7.388, 7.12, 23.592], [3.888, 3.308, 22.064], [0.229, 3.277, 20.005], [8.452, 10.033, 15.651], [0.388, 1.867, 23.589], [9.135, 5.973, 23.167], [5.639, 2.194, 21.778], [5.855, 3.463, 17.986], [3.516, 6.215, 17.024], [5.638, 5.972, 23.168], [9.137, 2.196, 21.776], [0.386, 4.677, 23.535], [8.722, 8.964, 17.219], [7.676, 2.311, 18.299], [3.86, 0.014, 18.175], [2.137, 7.441, 21.774], [1.43, 9.14, 14.974], [7.386, 8.561, 22.064], [1.236, 2.923, 14.54], [10.204, 0.439, 15.669], [10.397, 1.71, 13.41], [8.98, 3.693, 17.793], [7.052, 7.133, 17.447], [0.846, 5.249, 14.279], [6.229, 0.986, 15.937], [3.265, 8.08, 16.881], [9.0, 2.102, 10.885], [4.989, 1.4, 16.35], [2.471, 9.063, 14.068], [5.771, 7.939, 14.168], [4.435, 5.968, 18.72], [9.16, 6.786, 13.503]]}, "structure_after_r2SCAN": {"cell_angstrom": [10.5, 10.5, 29.0], "elements": "O Si O O O O O O O O O O O Si Si Si O O Si Si O O O O Si Si O Si Si O Si O Si O O O O Si O Si Si O O O Si O O O O O Si O O O O O O O Si O Si O Si O O Si Si Si Si O O O Hf O O Hf Hf O O O O O O O O O O O O Hf O O O Hf O Hf O O O O O O Hf O Hf O O Hf Hf Hf O O Hf O O O Hf Hf O O O O Hf O Hf Hf O Hf O Hf O Hf O O Hf Hf O O O Hf O O O Hf O O Ag O Ag Ag B O Ag O B Ag O Ag", "tags": "01100111000100001100110111110001100100111000001010010110000111100011001111121122222111212221111211212221112211212222112211212122112221122211121211111111111111", "positions_angstrom": [[9.02, 7.674, 6.289], [8.468, 9.493, 12.315], [3.182, 7.386, 10.84], [6.569, 7.898, 8.899], [5.704, 0.952, 7.941], [2.954, 5.346, 15.271], [7.254, 6.396, 12.729], [2.617, 1.885, 9.707], [7.184, 9.766, 6.351], [5.627, 4.313, 5.723], [6.888, 3.154, 7.608], [1.32, 3.432, 11.406], [9.786, 10.264, 6.249], [10.114, 6.482, 6.627], [3.222, 9.884, 6.569], [6.782, 3.162, 5.979], [6.767, 9.881, 15.153], [10.02, 4.685, 12.835], [4.653, 4.762, 6.989], [9.652, 3.538, 6.264], [5.664, 6.012, 10.599], [0.971, 6.034, 10.881], [3.261, 10.345, 8.121], [5.835, 2.685, 9.961], [6.047, 5.589, 12.138], [2.341, 6.274, 10.016], [2.036, 9.829, 10.386], [1.564, 9.995, 15.997], [9.175, 4.836, 8.885], [6.327, 1.685, 5.489], [5.993, 0.391, 6.417], [6.743, 10.219, 10.092], [3.017, 8.919, 11.331], [0.166, 2.249, 6.122], [3.303, 5.57, 6.564], [9.049, 8.79, 13.694], [5.41, 5.811, 7.954], [2.508, 6.942, 6.981], [4.456, 9.65, 11.333], [5.441, 2.769, 11.52], [7.668, 8.964, 9.58], [2.224, 7.022, 8.574], [3.272, 8.268, 6.489], [9.987, 6.098, 8.219], [8.67, 9.215, 6.779], [1.891, 0.118, 5.948], [8.583, 8.615, 10.908], [4.352, 3.371, 7.825], [5.78, 1.306, 12.107], [10.084, 5.055, 5.817], [0.534, 0.724, 6.651], [9.654, 4.26, 10.301], [1.067, 7.062, 6.27], [2.331, 8.884, 12.788], [6.387, 3.939, 12.11], [8.748, 9.251, 8.401], [8.274, 3.358, 5.408], [9.363, 3.619, 7.847], [5.638, 2.512, 8.414], [3.878, 3.097, 11.638], [5.91, 10.294, 11.498], [4.701, 5.731, 13.079], [0.258, 4.666, 11.426], [4.597, 10.316, 5.849], [0.81, 0.624, 8.281], [6.348, 6.304, 9.154], [2.683, 3.27, 10.563], [4.442, 5.112, 14.581], [2.168, 0.381, 9.171], [7.698, 5.417, 9.149], [6.834, 9.502, 12.547], [2.907, 4.734, 9.817], [2.955, 9.671, 19.079], [8.232, 5.56, 18.834], [8.219, 8.534, 19.56], [2.954, 0.388, 22.846], [5.012, 1.696, 18.093], [1.246, 8.532, 19.653], [4.702, 6.787, 23.278], [4.702, 9.594, 23.218], [8.201, 9.596, 23.226], [8.204, 1.537, 23.277], [4.703, 4.345, 23.224], [9.589, 0.627, 18.552], [8.34, 3.159, 19.645], [6.33, 8.4, 17.244], [9.943, 4.391, 21.27], [3.564, 3.019, 17.181], [9.952, 7.112, 21.462], [9.952, 0.39, 22.848], [6.451, 9.639, 21.265], [9.103, 0.461, 12.291], [2.987, 0.285, 15.743], [6.388, 9.286, 19.059], [4.05, 8.595, 14.405], [2.953, 5.639, 22.851], [4.843, 3.084, 19.647], [4.707, 3.521, 14.458], [9.942, 9.64, 21.264], [2.006, 5.241, 18.212], [8.201, 4.347, 23.232], [6.452, 4.391, 21.269], [6.454, 0.39, 22.85], [6.788, 0.734, 18.678], [6.47, 4.532, 19.118], [5.25, 5.934, 15.749], [4.703, 1.535, 23.276], [1.204, 2.976, 21.75], [4.822, 9.236, 16.165], [2.846, 3.612, 19.072], [2.95, 4.387, 21.268], [1.415, 9.779, 17.591], [4.705, 8.225, 21.747], [2.954, 1.86, 21.459], [6.453, 7.112, 21.465], [2.95, 9.636, 21.263], [3.382, 2.3, 15.322], [9.944, 4.44, 19.062], [1.201, 9.594, 23.216], [1.204, 6.787, 23.276], [4.631, 8.514, 19.702], [7.952, 1.144, 15.992], [1.204, 8.224, 21.746], [3.154, 1.217, 19.006], [8.203, 2.98, 21.753], [10.02, 9.297, 18.88], [8.204, 6.788, 23.279], [4.704, 2.976, 21.75], [1.032, 3.166, 19.644], [8.951, 9.769, 15.473], [1.205, 1.536, 23.275], [9.952, 5.641, 22.854], [6.455, 1.862, 21.464], [6.557, 3.162, 17.687], [3.583, 6.104, 17.153], [6.454, 5.64, 22.854], [9.953, 1.864, 21.462], [1.202, 4.345, 23.221], [9.36, 8.659, 16.983], [8.365, 2.018, 17.916], [4.66, -0.31, 17.931], [2.953, 7.11, 21.461], [1.737, 8.651, 15.05], [8.202, 8.229, 21.75], [1.758, 2.593, 14.452], [10.69, 0.201, 15.472], [10.755, 1.517, 13.342], [9.686, 3.462, 17.444], [7.811, 6.749, 17.023], [1.001, 4.819, 14.433], [6.692, 0.658, 15.66], [3.491, 8.047, 17.216], [8.545, 2.598, 11.889], [5.454, 1.147, 15.966], [2.74, 8.68, 14.078], [6.559, 7.44, 14.507], [4.813, 5.478, 18.561], [9.415, 6.628, 13.565]]}, "run_times": ["melt and quench of 2 cells with the learned potential PET-MAD, 64 runs (158 atoms): 3,214 to 6,331 s each on 4 vCPUs (AMD EPYC, Intel Xeon).", "r²SCAN relaxation, 126 runs (158 atoms): 135 to 856 s each on 16 vCPUs (AMD EPYC, Intel Xeon).", "HSE06 single point, 4 runs (158 atoms): 378 to 540 s each on 16 vCPUs (AMD EPYC)."]}